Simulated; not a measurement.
{"formula": "Ti4BiSb", "space_group": "I4mm", "property": "magnetic ordering temperature, exchange couplings and magnons", "method": {"name": "r²SCAN linear response, with a classical Monte Carlo", "program": "The DFT code and UppASD 6.0.2"}, "notes": ["The spins are turned slightly, with all the electrons free to relax, and the energy is mapped on E = −Σ J e·e over pairs of unit vectors, so a positive J favours parallel spins.", "The model leaves out anisotropy, which can hold a collinear order against a small gain.", "The Curie–Weiss temperature is much rougher than an ordering temperature, and can have the wrong sign where couplings compete.", "A coupling's neighbours are the number of such pairs that an atom of its first site has, on average.", "An element's sites are numbered as they come in the structure.", "The values leave out spin–orbit coupling.", "The remaining notes are on the crystal's structure and ground state.", "r²SCAN can give a metal moments that are too large, or that the real one lacks, and can choose the wrong order."], "caution": "Some of these results are doubtful; see the notes after them.", "values": {"curie_temperature_K": null, "mean_field_temperature_K": null, "curie_weiss_temperature_K": -200, "model_keeps_the_order": false, "magnon_bandwidth_meV": null, "mean_spins_with_what_they_induce_μB": {"Ti1": 0.94, "Ti2": 0.98, "Ti3": 0.88}, "chief_couplings": [{"pair": "Ti3–Ti3", "distance_Å": 2.86, "neighbours": 4, "spins": "parallel", "J_meV": 15.1}, {"pair": "Ti3–Ti3", "distance_Å": 4.04, "neighbours": 2, "spins": "parallel", "J_meV": -8.5}, {"pair": "Ti3–Ti3", "distance_Å": 4.04, "neighbours": 2, "spins": "parallel", "J_meV": 2.9}, {"pair": "Ti3–Ti3", "distance_Å": 5.72, "neighbours": 4, "spins": "parallel", "J_meV": -7.6}, {"pair": "Ti1–Ti3", "distance_Å": 3.03, "neighbours": 4, "spins": "opposed", "J_meV": -9.9}, {"pair": "Ti2–Ti3", "distance_Å": 3.18, "neighbours": 4, "spins": "parallel", "J_meV": -3.6}, {"pair": "Ti1–Ti2", "distance_Å": 3.86, "neighbours": 4, "spins": "opposed", "J_meV": -12.8}, {"pair": "Ti1–Ti2", "distance_Å": 6.21, "neighbours": 4, "spins": "opposed", "J_meV": -6.1}, {"pair": "Ti1–Ti1", "distance_Å": 4.04, "neighbours": 4, "spins": "parallel", "J_meV": -8.1}, {"pair": "Ti2–Ti2", "distance_Å": 4.04, "neighbours": 4, "spins": "parallel", "J_meV": 3.7}]}, "structure": {"cell": {"a": 4.043, "c": 14.608}, "sites": [["Ti", "2a", 0, 0, 0], ["Ti", "2a", 0, 0, 0.3227], ["Ti", "4b", 0, 0.5, 0.1543], ["Bi", "2a", 0, 0, 0.8029], ["Sb", "2a", 0, 0, 0.5156]], "relaxed_in": "r²SCAN", "starting_structure": "a calculated one from the Open Quantum Materials Database"}, "ground_state": {"method": "r²SCAN", "program": "dft", "energy_above_hull_meV_per_atom": 20, "magnetic_order": "ferrimagnetic"}, "notes_on_the_results": {"notes": ["In this calculation it is a metal.", "All of one atom's couplings add up to: Ti1 +106, Ti2 +84.0, Ti3 +46.8 meV. In such a sum each counts as positive where it favours this order. The model fades them out between 12 and 24 Å, and each sum is of the faded ones, though the chief couplings are given whole. Couplings that aren't listed change these sums markedly. In the model, parallel spins lie 60 meV per spin above this order, with the structure held.", "Cooled in UppASD, the model ends in a spiral or canted state, 1.8 meV per spin below this order. That gain is 4.9% of the cooled state's energy. In that state the Ti3–Ti3 pairs at 2.86 Å that are parallel in this order have a mean cosine of +0.31, and the Ti3–Ti3 pairs at 5.72 Å that are parallel in this order have a mean cosine of −0.38.", "In a classical Monte Carlo (UppASD) the cooled state orders at 239 K, against 316 K in mean field. Since that state isn't the collinear order that was calculated, neither of its temperatures is given as a value. Couplings from small turns may not hold so far from the calculated order, so they suggest only that turning some spins would lower it. Moments this small change their size as they turn, which the model leaves out, so the temperatures may be wrong by a factor of two or more. In a ferrimagnet the Curie–Weiss temperature describes only the susceptibility far above the transition, and says little about the transition itself.", "The response is on a k-mesh of 864 points, with a smearing of 0.1 eV.", "A metal's distant couplings converge slowly. In our test on 142 metals of up to 16 atoms, by the force theorem, a k-mesh 1.5 times as fine, with the couplings faded out by 36 Å, changed the mean-field temperature by a median 1%. It changed those stiffnesses and magnon speeds that we would give as values by a median 3%, and one in ten by over 14%, and it reversed the order's stability against small turns in 9 of the metals."]}, "run_times": {"this_property": ["r²SCAN single point (6 atoms, 147 k-points, spin-polarised, light settings): 10 s on 4 vCPUs (AMD EPYC).", "r²SCAN single point with exchange couplings (6 atoms, 864 k-points, spin-polarised): 27 min on 8 vCPUs (Intel Xeon).", "UppASD, classical Heisenberg Monte Carlo temperature scan with the model's ground state (4 spins and 3,831 couplings per cell, supercells of some thousands of spins): 8.5 min on 4 vCPUs (AMD EPYC).", "Together these used 4.2 vCPU-hours."]}}